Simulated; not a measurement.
{"formula": "Ca2SiO4", "space_group": "P2_1/c", "property": "core-level shift in X-ray photoemission", "of": {"line": "Si 2p", "reference": "silicon, in space group 227"}, "method": {"name": "r²SCAN without spin–orbit coupling, with a core electron taken out of one atom in a supercell of 56 atoms, and the valence electrons relaxed (ΔSCF). Our own script subtracts the reference crystal's result", "program": "VASP 6.6.1, with our DFT code and pydefect 0.10.1 for a charged supercell's images", "known_error": "In our tests on 16 lines of oxides with a gap, 11 shifts were 0.4 to 1.5 eV above the measured ones, by 1.1 on average, and the others, which were Ti's and those of the narrow-gap Bi₂O₂Se, were up to 0.8 below them."}, "notes": ["The hole leaves the supercell charged. The screening part includes a correction of +0.75 eV for its periodic images, with the electrons' permittivity of 3.1 that our DFT code gives in r²SCAN.", "Where Si is bonded to oxygen or fluorine, as here, its line is less sure than usual. In our tests on oxides, a second code's shifts differed from VASP's by 0.3 to 0.5 eV.", "Counted from the valence band's top, as the known error's measurements of such crystals are too, a shift tells as much of that top as of the atom's charge. Counted from the Fermi level, as most spectra are, the line would lie higher by up to that top's real distance from the conduction band. The top is r²SCAN's, whose error differs between kinds of state, so a small shift between two crystals with unlike tops may be the functional's.", "The reference is counted from its valence band's top, so the shift is higher than it would be from its Fermi level, by up to its gap. The reference's hole is corrected for its periodic images, and that is subtracted with it.", "A positive shift is a higher binding energy than the reference's. The initial-state part is from the level's depth in the ground state, and the screening part is positive where the hole is screened less well than in the reference. Satellites, vibrations and surfaces are left out.", "The level's depth is from the crystal's own cell, and the screening part from two runs of the supercell with the same settings, with the hole and without. There the hole's atom is a species of its own, and the others may have softer PAW files.", "The reference was calculated at its measured structure.", "The remaining notes are on the crystal's structure and ground state.", "A real form can lie above another if it is made at high pressure or temperature. DFT can also misrank two forms, as r²SCAN puts rutile above anatase, and hcp Co above bcc.", "The gap in r²SCAN is typically 20 to 30% too narrow, by our tests."], "structure": {"cell": {"a": 5.505, "b": 6.738, "c": 10.387, "beta": 117.03}, "sites": [["Ca", "4e", 0.017, 0.0023, 0.2985], ["Ca", "4e", 0.2952, 0.6562, 0.5688], ["Si", "4e", 0.3494, 0.2184, 0.5817], ["O", "4e", 0.1499, 0.1679, 0.1375], ["O", "4e", 0.2752, 0.1704, 0.9271], ["O", "4e", 0.2755, 0.5138, 0.0583], ["O", "4e", 0.3287, 0.7501, 0.3066]], "relaxed_in": "r²SCAN", "starting_structure": "a measured one from the Crystallography Open Database"}, "values": {"binding_energy_from_the_valence_band_top_eV": 98.96, "binding_energy_shift_eV": 0.17, "initial_state_part_eV": -2.0, "screening_part_eV": 2.17, "counted_from": "the valence band's top", "reference_counted_from": "the valence band's top"}, "ground_state": {"method": "r²SCAN", "program": "our DFT code", "energy_above_hull_meV_per_atom": 14, "magnetic_order": "none"}, "notes_on_the_results": {"notes": ["The remaining notes are on the crystal's structure and ground state.", "The crystal lies 14 meV per atom above another structure of this formula, a measured one (COD 9014595) in space group Pnma."]}, "run_times": {"this_property": ["Our DFT code, r²SCAN DFPT permittivity and Born charges with their ground state (28 atoms, 30 k-points, 30-point k-mesh for the density and further k-points of its own for the field's response): 10 s on 16 vCPUs (AMD EPYC).", "Our DFT code, r²SCAN DFPT permittivity and Born charges with their ground state (2 atoms, 9×9×9 k-mesh, 9×9×9 k-mesh for the density and further k-points of its own for the field's response): 3 s on 4 vCPUs (AMD EPYC).", "pydefect, image-charge correction, 2 runs: 2 s each on 4 vCPUs (AMD EPYC).", "Its runs, timed or not, include those on its reference."]}}